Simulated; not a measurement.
{"formula": "BaZrGe2O7", "space_group": "C2", "property": "band gap under pressure", "method": {"name": "r²SCAN, from cells of slightly less and more volume with the shape and atoms relaxed, at 0 K", "program": "dft", "known_error": "In our tests of r²SCAN on nine mostly stiff crystals without moments, the gap's dE/d ln V was on average 1.0 eV from the measured one and its dE/dP 7 meV per GPa, though a soft crystal's error per GPa can be many times that."}, "notes": ["The remaining notes are on the crystal's structure and ground state.", "The gap in r²SCAN is typically 20 to 30% too narrow, by our tests."], "caution": "Some of these results are doubtful; see the notes after them.", "structure": {"cell": {"a": 7.39, "b": 8.972, "c": 4.878, "beta": 98.95}, "sites": [["Ba", "2a", 0, 0, 0], ["Zr", "2a", 0, 0.587, 0], ["Ge", "4c", 0.2139, 0.2656, 0.433], ["O", "2b", 0, 0.1872, 0.5], ["O", "4c", 0.1349, 0.7664, 0.2594], ["O", "4c", 0.1669, 0.4296, 0.2391], ["O", "4c", 0.2057, 0.628, 0.7733]], "relaxed_in": "r²SCAN", "starting_structure": "a calculated one from the Alexandria database"}, "values": {"gap_slope_with_pressure_meV_per_GPa": null, "gap_slope_with_log_volume_eV": null, "least_direct_gap_slope_with_log_volume_eV": null, "hydrostatic_bulk_modulus_GPa": 102}, "ground_state": {"method": "r²SCAN", "program": "dft", "energy_above_hull_meV_per_atom": 49, "band_gap_eV": 4.5, "magnetic_order": "none"}, "notes_on_the_results": {"notes": ["With 2% less and more volume (steps of 0.02 in ln V), and the shape and atoms relaxed, the pressure changes by +1.99 and −2.10 GPa, which is a bulk modulus of 102 GPa. Each 1% of volume changes a by 0.19%, b by 0.67% and c by 0.19%, and the angles too.", "The r²SCAN gap changes by +39 meV when squeezed and by −48 meV when stretched. Those make no single slope. The squeezed side alone gives a dE/d ln V of −1.96 eV and the stretched side −2.41, and neither counts as a result.", "The least direct gap changes by +72 meV when squeezed and by −88 meV when stretched. Those make no single slope. The squeezed side alone gives a dE/d ln V of −3.58 eV and the stretched side −4.40, and neither counts as a result."]}, "run_times": {"this_property": ["r²SCAN relaxation in a fixed cell, 9 runs (11 atoms, 250 k-points): from 11 s (4 steps) to 24 s (5 steps) on 16 vCPUs (AMD EPYC), summing to 2.7 min.", "r²SCAN single point with band energies, 3 runs (11 atoms, bands at 66 k-points): from 20 s (60 k-points) to 23 s (64 k-points) on 4 vCPUs (AMD EPYC), summing to 65 s.", "Together these used 48 vCPU-minutes."]}}